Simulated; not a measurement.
{"formula": "LuNbO4", "space_group": "P2/c", "property": "point defect", "of": {"defect": "interstitial H"}, "method": {"name": "r²SCAN supercell at one k-point, searched from several starting structures in PBEsol, corrected for its size, and set against HSE06's band edges", "program": "VASP 6.6.1, with our DFT code for the band edges and the permittivity, and pydefect 0.10.1 for the correction", "known_error": "Hydrogen's levels were 0.07 eV from measured ones on average in eight semiconductors, though in wide gaps it came out deep where a shallow state is also seen; formation energies were 0.5 eV off for Schottky and Frenkel pairs, nearly all in halides, and a like calculation of neutral oxygen vacancies was 0.8 eV off."}, "notes": ["Charges from +1 to −1 were calculated, in a supercell of 96 atoms whose images lie 10.7 Å apart. There, at one mean-value k-point, away from Γ, VASP relaxed twelve defect structures with PBEsol, and then, with r²SCAN, the best at each charge that the defect held. A relaxation stops, often at its first step in the second functional, once it is predicted to gain under 4 meV more in the first or 8 meV in the second, and that gain is counted. One that runs out of steps may have up to 50 meV left. The size correction (after Kumagai and Oba) uses a static permittivity of 15 to 23 by axis.", "Only its likeliest places were calculated, so a lower one may have been missed. Only the nearest neighbours are listed, so longer bonds may be left out. In such a compound of Nb, HSE06's gap may be too wide as well as too narrow, and the levels' depths err with it. The edges' error also passes into the formation energies of charged states, and of those with a shallow or localised carrier.", "The remaining notes are on the crystal's structure and ground state.", "In a wide-gap oxide of Ti, V, Nb, Ta, Mo or W, the gap in r²SCAN is typically 0 to 15% below the measured edge of absorption, by our tests."], "caution": "Some of these results are doubtful; see the notes after them.", "structure": {"cell": {"a": 5.051, "b": 5.358, "c": 5.246, "beta": 95.29}, "sites": [["Lu", "2e", 0, 0.2409, 0.25], ["Nb", "2f", 0.5, 0.7088, 0.25], ["O", "4g", 0.2503, 0.0744, 0.5891], ["O", "4g", 0.2605, 0.4403, 0.9799]], "relaxed_in": "r²SCAN", "starting_structure": "a calculated one from the Materials Project"}, "values": {"host_band_gap_eV": 4.97, "stable_charges": [1, -1], "transition_levels": [{"charges": "+1/-1", "above_valence_band_eV": 3.9, "below_conduction_band_eV": 1.07}], "formation_energy_with_fermi_level_at_valence_band_top_eV": {"+1": -1.79, "0": 2.25, "-1": 6.01}, "formation_energy_with_fermi_level_in_mid_gap_eV": 0.69, "growth_for_these_energies": {"favours_the_defect": "most", "chemical_potentials_from_elements_at_0_K_eV": {"H": -0.71}, "in_equilibrium_with": ["H₂ gas at 1000 K and 1 bar"]}, "capture_of_a_carrier": {"charge_before": -1, "captures": "hole", "zero_phonon_line_eV": 3.76, "relaxation_energy_eV": 2.48, "mean_phonon_energy_meV": null, "huang_rhys_factor": null, "classical_barrier_to_nonradiative_capture_eV": null, "emission_peak_if_radiative_eV": 1.28, "emission_width_at_300_K_eV": 0.93}}, "ground_state": {"method": "r²SCAN", "program": "our DFT code", "energy_above_hull_meV_per_atom": 0, "magnetic_order": "none"}, "notes_on_the_results": {"notes": ["Aligned by the mean electrostatic potential, HSE06's valence-band top lies 0.74 eV below r²SCAN's, and its conduction-band bottom 0.44 eV above r²SCAN's, whose gap is 3.80 eV with the supercell's settings. Unless it is said below, a deep level stays put while those edges move, so its depth changes by that edge's shift.", "The level (+1/−1) takes more than one electron at once (negative U), and there the charge 0 lies 0.14 eV higher.", "At a charge of +1, it has 1 O at 1.00 Å. At a charge of −1, it has 1 Nb at 1.87 Å, 3 O at 2.13 to 2.24 Å and 1 Lu at 2.42 Å.", "At a charge of −1 the defect can capture a hole from the valence-band top, which frees 3.76 eV. The atoms then rearrange, by 6.0 amu^½ Å in mass-weighted distance, and give 2.48 eV to phonons, so the emission peaks at 1.28 eV. Of that relaxation, 0.29 eV is the correction for the cell's size, mostly for the ions' polarisation beyond it. The motion and its forces are only those within the cell. An atom moves by 1.5 Å or more, so that distance is too long if a like site lies nearer. By the forces that set off that motion, the phonons' mean energy is 44 meV, and so the Huang–Rhys factor is 57. That makes the band 0.77 eV wide at half its height in the cold, and 0.93 eV at 300 K. The two states' parabolas cross 0.16 eV up, which is the classical barrier to capture without light. Any error in HSE06's gap passes into these energies. This capture is at the level (0/−1), 3.76 eV above the valence-band top and 1.21 eV below the conduction-band bottom. That isn't among the levels above, since the state at a charge of 0 misses being stable by 0.14 eV where it comes nearest. In that state, with one unpaired electron and 83% of the atoms' spin on one Nb, it has 1 O at 0.98 Å. One pair of parabolas doesn't describe so long a move, so the phonons' energy, the Huang–Rhys factor and the barrier can't be trusted. The hole is taken from its band's edge, though by this method it first traps itself in this crystal, by 0.40 eV, which would lower the zero-phonon line by as much. In our tests in GaN, this method's emission peaks were 0.15 to 0.9 eV too low.", "H₂ is taken as no richer than at 1000 K and 1 bar, and all else is at 0 K. Steam and hydrogen's other gaseous compounds are counted only as solids at 0 K, so in a crystal that hydrogen reduces easily the true formation energy is higher. With the Fermi level less than 1.79 eV above the valence-band top its energy is below zero, so it would form until it had pushed the Fermi level back.", "Another form of this crystal is 5 meV per atom lower, so this one may be unstable to a distortion that this supercell can't hold."]}, "run_times": {"this_property": ["Our DFT code, r²SCAN single point (12 atoms, 72 k-points): 8 s on 4 vCPUs (Intel Xeon).", "Our DFT code, HSE06 single point with band energies (12 atoms, 40 k-points, bands at 3 k-points): 52 s on 16 vCPUs (AMD EPYC).", "Our DFT code, r²SCAN single point with band energies (12 atoms, 160 k-points, bands at 4 k-points): 13 s on 4 vCPUs (Intel Xeon).", "Our DFT code, r²SCAN DFPT Γ-point phonons, permittivity and Born charges with their ground state (12 atoms, 72 k-points, further k-points of its own for the field's response): 25 s on 16 vCPUs (AMD EPYC).", "pydefect, finite-size charge corrections, 13 runs: 2 s each on 4 vCPUs (Intel Xeon), summing to 26 s.", "Its runs, timed or not, include those on the perfect crystal, and any on an element, but not those behind its hull of competing phases."]}}